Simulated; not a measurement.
{"formula": "CdS", "space_group": "P6_3mc", "property": "point defect", "of": {"defect": "Ag on Cd's site"}, "method": {"name": "r²SCAN+rVV10 supercell at one k-point, searched from several starting structures in PBEsol, corrected for its size, and set against HSE06's band edges, with the energies of the states that are stable or nearly so from a larger supercell of 96 atoms", "program": "VASP 6.6.1, with our DFT code for the band edges and the permittivity, and pydefect 0.10.1 for the correction", "known_error": "Twenty-four acceptors' levels were 0.26 eV from measured ones on average, and mostly too deep, and localised holes were up to 0.8 eV too deep; formation energies were 0.5 eV off for Schottky and Frenkel pairs, nearly all in halides, and a like calculation of neutral oxygen vacancies was 0.8 eV off; those tests had no larger supercell, with which 21 acceptors' error fell from 0.22 to 0.16 eV."}, "notes": ["Charges from +3 to −3 were calculated, in a supercell of 48 atoms whose images lie 10.7 Å apart. There, at one mean-value k-point, away from Γ, VASP relaxed 29 defect structures with PBEsol, and then, with r²SCAN+rVV10, the best at each charge that the defect held. A relaxation stops, often at its first step in the second functional, once it is predicted to gain under 4 meV more in the first or 8 meV in the second, and that gain is counted. One that runs out of steps may have up to 50 meV left. The size correction (after Kumagai and Oba) uses a static permittivity of 8.5 to 9.1 by axis.", "Where Ag has a partly filled d or f shell, its levels are less sure, since r²SCAN misplaces such a shell.", "The remaining notes are on the crystal's structure and ground state.", "The gap in r²SCAN+rVV10 is typically 20 to 30% too narrow, by our tests."], "caution": "Some of these results are doubtful; see the notes after them.", "structure": {"cell": {"a": 4.145, "c": 6.733}, "sites": [["Cd", "2b", "1/3", "2/3", 0], ["S", "2b", "1/3", "2/3", 0.377]], "relaxed_in": "r²SCAN+rVV10", "starting_structure": "a measured one from the Crystallography Open Database"}, "values": {"host_band_gap_eV": 2.23, "stable_charges": [0, -1], "further_charges_may_be_stable": true, "transition_levels": [{"charges": "0/-1", "above_valence_band_eV": 0.91, "below_conduction_band_eV": 1.32, "kind": "hole localised at the defect"}], "formation_energy_with_fermi_level_at_valence_band_top_eV": {"+3": 1.75, "+2": 1.31, "+1": 1.31, "0": 0.89, "-1": 1.8}, "formation_energy_with_fermi_level_in_mid_gap_eV": 0.68, "growth_for_these_energies": {"favours_the_defect": "most", "chemical_potentials_from_elements_at_0_K_eV": {"Ag": -0.12, "Cd": -1.49}, "in_equilibrium_with": ["solid AgS₂ (structure by analogy)", "solid Ag₂S from the Materials Project"]}, "unpaired_electrons": {"0": 1, "-1": 0}}, "measured": ["Measured on CdS (P63mc): defect level above the valence band 260 meV (for Ag, acceptor)."], "ground_state": {"method": "r²SCAN+rVV10", "program": "our DFT code", "energy_above_hull_meV_per_atom": 0, "magnetic_order": "none"}, "notes_on_the_results": {"notes": ["Aligned by the mean electrostatic potential, HSE06's valence-band top lies 0.37 eV below r²SCAN+rVV10's, and its conduction-band bottom 0.26 eV above r²SCAN+rVV10's, whose gap is 1.60 eV with the supercell's settings. Unless it is said below, a deep level stays put while those edges move, so its depth changes by that edge's shift.", "With r²SCAN+rVV10, VASP also relaxed the states that are stable or nearly so in a larger supercell, of 96 atoms whose images lie 13.5 Å apart, and corrected them likewise. That changed their energies by 0.00 eV at 0, −0.01 eV at 0 with the hole trapped and +0.01 eV at −1. The results include those changes, while the structures, the relaxation that follows a capture and any other state's energy are the first cell's. Counting from the valence-band top, the first cell alone gave (0/−1) at 0.89 eV.", "At the level (0/−1) the hole is localised on and around one Ag (one with 4 S neighbours). Its energy is taken from the orbital that it empties, in the distorted cell with that orbital filled, since r²SCAN would spread it out, and moves with the valence-band top from r²SCAN to HSE06. It isn't known whether the defect can turn positive, since no starting structure put a second hole into the first one's distortion.", "At a charge of −1, it has 4 S at 2.51 Å, where Cd had 4 S at 2.53 Å. At a charge of 0 the defect has the localised hole. 41% of its orbital is on one Ag, with 35% in all on three S nearby. The Ag's 4 bonds to S, of 2.51 Å, change by between −0.06 and +0.03 Å.", "At a charge of +1 it or the atoms near it can rearrange, but the best such structure that was found misses being stable by 0.42 eV where it comes nearest: it has 4 S at 2.39 to 2.76 Å, where Cd had 4 S at 2.53 Å, and lies 0.8 Å off the site, and 2 S atoms have moved 1.0 to 1.1 Å off their sites.", "The following capture's numbers are only for information, and aren't settled, since the carrier is loosely trapped, and in GaN such a one's emission came out 0.8 eV too low. At a charge of 0 the defect can capture an electron from the conduction-band bottom, which frees 1.32 eV. The atoms then move, by 2.6 amu^½ Å in mass-weighted distance, and give 0.23 eV to phonons, so the emission peaks at 1.09 eV. Of that relaxation, 0.11 eV is the correction for the cell's size, mostly for the ions' polarisation beyond it. The motion and its forces are only those within the cell. By the forces that set off that motion, the phonons' mean energy is 29 meV, and so the Huang–Rhys factor is 8.1. That makes the band 0.19 eV wide at half its height in the cold, and 0.27 eV at 300 K. The two states' parabolas cross 1.3 eV up, which is the classical barrier to capture without light. Any error in HSE06's gap passes into these energies.", "With the Fermi level less than 0.43 eV below the conduction-band bottom its energy is below zero, so it would form until it had pushed the Fermi level back.", "The size correction reaches 1.7 eV in the first supercell, so the energy at a charge of +3 is less sure. In GaN, two holes that spread as far over their neighbours as this one still came out about 0.2 eV too deep in the larger supercell. Only the nearest neighbours are listed, so longer bonds may be left out."]}, "run_times": {"this_property": ["Our DFT code, r²SCAN single point, 2 runs (4 atoms): 6 s (144 k-points) and 8 s (486 k-points) on 4 vCPUs (AMD EPYC).", "Our DFT code, r²SCAN single point with band energies, 3 runs (4 atoms): from 5 s (144 k-points, bands at 3 k-points) to 6 s (245 k-points, bands at 4 k-points) on 4 vCPUs (AMD EPYC), summing to 17 s.", "Our DFT code, HSE06 single point (4 atoms, 144 k-points): 10 s on 16 vCPUs (AMD EPYC).", "Our DFT code, r²SCAN DFPT Γ-point phonons, permittivity and Born charges with their ground state (4 atoms, 196 k-points, 600-point k-mesh for the density and further k-points of its own for the field's response): 61 s on 4 vCPUs (AMD EPYC).", "pydefect, finite-size charge corrections, 39 runs: 2 to 4 s each on 4 vCPUs (Intel Xeon), summing to 82 s.", "Its runs, timed or not, include those on the perfect crystal, and any on an element, but not those behind its hull of competing phases."]}}